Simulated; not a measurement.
{"formula": "Cs3LuAs2S8", "space_group": "P-1", "property": "electric field gradients and quadrupole couplings", "method": {"name": "r²SCAN+rVV10", "program": "dft", "known_error": "In our tests on 74 crystals, 83 quadrupole couplings of various elements lay typically 10% from the measured ones, and within 25% four times in five, though small ones can be far off."}, "notes": ["The gradients are for atoms at rest. Vzz is the tensor's principal value of largest size. A coupling is the size of eQVzz/h, for the isotope's tabulated quadrupole moment Q (Stone, IAEA, INDC(NDS)-0833, 2021). A site's number counts its element's sites in the structure's order.", "Spin–orbit coupling is left out, which can move the gradients at and beside Lu. In our tests it moved some heavy elements' by next to nothing, and Bi's in Bi₂Se₃ by over half.", "The remaining notes are on the crystal's structure and ground state.", "The gap in r²SCAN+rVV10 is typically 20 to 30% too narrow, by our tests."], "caution": "Some of these results are doubtful; see the notes after them.", "values": {"sites": {"Cs1": {"Vzz_1e21_V_per_m2": 10.3, "asymmetry": 0.21, "isotope": "133Cs", "quadrupole_coupling_size_MHz": 0.855, "highest_NQR_line_MHz": 0.182}, "Cs2": {"Vzz_1e21_V_per_m2": 10.6, "asymmetry": 0.62, "isotope": "133Cs", "quadrupole_coupling_size_MHz": 0.882, "highest_NQR_line_MHz": 0.181}, "Cs3": {"Vzz_1e21_V_per_m2": -5.79, "asymmetry": 0.82, "isotope": "133Cs", "quadrupole_coupling_size_MHz": 0.48, "highest_NQR_line_MHz": 0.096}, "Cs4": {"Vzz_1e21_V_per_m2": 9.94, "asymmetry": 0.81, "isotope": "133Cs", "quadrupole_coupling_size_MHz": 0.825, "highest_NQR_line_MHz": 0.164}, "Lu": {"Vzz_1e21_V_per_m2": -13.7, "asymmetry": 0.4, "isotope": "175Lu", "quadrupole_coupling_size_MHz": 1156, "highest_NQR_line_MHz": 244}, "As1": {"Vzz_1e21_V_per_m2": -4.2, "asymmetry": 0.14, "Vzz_axis": "towards a neighbouring S", "isotope": "75As", "quadrupole_coupling_size_MHz": 31.6, "highest_NQR_line_MHz": 15.8}, "As2": {"Vzz_1e21_V_per_m2": -3.83, "asymmetry": 0.59, "Vzz_axis": "towards a neighbouring S", "isotope": "75As", "quadrupole_coupling_size_MHz": 28.8, "highest_NQR_line_MHz": 15.2}, "S1": {"Vzz_1e21_V_per_m2": 23.3, "asymmetry": 0.08, "isotope": "33S", "quadrupole_coupling_size_MHz": 39.1, "highest_NQR_line_MHz": 19.5}, "S2": {"Vzz_1e21_V_per_m2": 20.3, "asymmetry": 0.3, "isotope": "33S", "quadrupole_coupling_size_MHz": 34.1, "highest_NQR_line_MHz": 17.3}, "S3": {"Vzz_1e21_V_per_m2": 20.8, "asymmetry": 0.13, "isotope": "33S", "quadrupole_coupling_size_MHz": 34.9, "highest_NQR_line_MHz": 17.5}, "S4": {"Vzz_1e21_V_per_m2": 19.8, "asymmetry": 0.24, "isotope": "33S", "quadrupole_coupling_size_MHz": 33.3, "highest_NQR_line_MHz": 16.8}, "S5": {"Vzz_1e21_V_per_m2": 20.5, "asymmetry": 0.25, "isotope": "33S", "quadrupole_coupling_size_MHz": 34.3, "highest_NQR_line_MHz": 17.3}, "S6": {"Vzz_1e21_V_per_m2": 23.2, "asymmetry": 0.06, "isotope": "33S", "quadrupole_coupling_size_MHz": 38.9, "highest_NQR_line_MHz": 19.5}, "S7": {"Vzz_1e21_V_per_m2": 21.1, "asymmetry": 0.17, "isotope": "33S", "quadrupole_coupling_size_MHz": 35.4, "highest_NQR_line_MHz": 17.8}, "S8": {"Vzz_1e21_V_per_m2": 19.2, "asymmetry": 0.28, "isotope": "33S", "quadrupole_coupling_size_MHz": 32.3, "highest_NQR_line_MHz": 16.4}}}, "structure": {"cell": {"a": 9.72, "b": 10.551, "c": 10.585, "alpha": 106.84, "beta": 104.73, "gamma": 114.32}, "sites": [["Cs", "1a", 0, 0, 0], ["Cs", "1d", 0.5, 0, 0], ["Cs", "2i", 0.0212, 0.7662, 0.5594], ["Cs", "2i", 0.2288, 0.4749, 0.948], ["Lu", "2i", 0.4899, 0.2232, 0.4944], ["As", "2i", 0.2435, 0.8287, 0.2441], ["As", "2i", 0.4937, 0.4006, 0.2543], ["S", "2i", 0.1301, 0.7504, 0.0151], ["S", "2i", 0.1641, 0.9745, 0.3575], ["S", "2i", 0.191, 0.6398, 0.3066], ["S", "2i", 0.3154, 0.6381, 0.6331], ["S", "2i", 0.3182, 0.3262, 0.3458], ["S", "2i", 0.3872, 0.2648, 0.0239], ["S", "2i", 0.4022, 0.3528, 0.6988], ["S", "2i", 0.4835, 0.0319, 0.6606]], "relaxed_in": "r²SCAN+rVV10", "starting_structure": "a guess, made by putting other elements into another crystal's structure, and relaxing or resizing it with learned potentials"}, "ground_state": {"method": "r²SCAN+rVV10", "program": "dft", "energy_above_hull_meV_per_atom": 18, "magnetic_order": "none"}, "notes_on_the_results": {"notes": ["By Löwdin's projections, As1's p orbital along the axis of Vzz holds 0.92 electrons, and the two across it 0.91 each on average; As2's p orbital along the axis of Vzz holds 0.91 electrons, and the two across it 0.91 each on average. These counts move charge from anions to cations, so they compare only between sites with like neighbours, and to about 0.03 electron. In our tests an imbalance of under 0.2 electron followed the gradient poorly.", "Where the asymmetry is near 1, Vzz's sign and axis say little."]}, "run_times": {"this_property": ["r²SCAN+rVV10 single point with electric field gradients (28 atoms, 4×4×4 k-mesh): 24 s on 16 vCPUs (AMD EPYC).", "r²SCAN+rVV10 single point (28 atoms, 4×4×4 k-mesh): 96 s on 16 vCPUs (Intel Xeon).", "Together these used 32 vCPU-minutes."]}}